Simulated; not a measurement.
{"property": "how strain changes a hop's barrier", "host": "bixbyite Y2O3", "formula": "Y2O3", "defect": "an interstitial H", "symbol": "H_i", "method": "Plane-wave PAW DFT, in a supercell of 160 sites with one k-point away from Γ, Gaussian smearing of 0.01 eV and no symmetry, at 0 K and without vibrations, dispersion or spin–orbit coupling. The starts are the lowest form and the highest saddle of the lowest path for long-range travel that a search with elastic bands had found in r²SCAN, without strain and with an older build. r²SCAN relaxed the atoms to 0.005 eV/Å without strain, and to 0.01 at each strain of the series. The saddle, to twice those forces, came from a minimum-mode search that tested its curvature and order once but not its ends, and was mostly followed by relaxations across that mode and our own Newton steps along it. HSE06 and PBEsol each moved the atoms again, without strain. Each method has its own lattice and elastic constants, and its cutoff's middle is 570 eV in r²SCAN, 510 eV in HSE06 and 510 eV in PBEsol. Each relaxed cell was searched for lower electronic states. A strained one starts from the unstrained structure and magnetic order, so another form may come lower under strain. Dipoles come from the stress less the perfect supercell's, averaged over the defect's own symmetry. Charged formation energies have Kumagai and Oba's correction, with r²SCAN's static permittivity and its slope in the strain. Their dipoles take the band edge's own slope, in place of the program's estimated offset. A barrier is a plain difference of energies.", "known_error": "This kind missed its check against measurements. The main methods missed five measured migration volumes, all small, by 93% of their mean size on average. Only one was in a host with a gap, germanium, where r²SCAN has the right sign but over twice the size. No saddle's anisotropy was checked. A migration volume can depend on the supercell's size, mostly in oxides and Ge. In r²SCAN a larger supercell changed 13 of 77 migration volumes by over 10% and 0.5 Å³, with a median of 19% among those. Ten of them were among the 32 in oxides, and two among the five in Ge.", "definitions": "Strain and stress are positive in tension. The conventional cell's a lies along x and its b in the plane of x and y, and tensors are listed as xx, yy, zz, yz, xz and xy. The elastic dipole is minus the formation energy's slope in the strain, with the atoms' chemical potentials fixed. The relaxation volume is that energy's slope in the pressure, where 1 Å³ is 6.24 meV/GPa. It's the crystal's change of volume at a fixed number of sites. An atom's listed neighbours are only its nearest, and may leave out bonds that are over about a tenth longer. A charged defect's values depend on where its electrons go, and have the Fermi level tied to the valence band's top unless they name the conduction band. Where a strain splits either edge, dipoles and slopes take its mean. The barrier is the saddle's energy over the lowest form's, which needn't lie beside it, and leaves out the defect's formation. The migration dipole is the saddle's less the mean over the lowest form's orientations, and a positive migration volume means that pressure raises the barrier. Under biaxial strain the crystal is a film on the named plane with a free face, and under uniaxial stress a bar along the named direction with free sides, both by linear elasticity. Slopes are for the printed orientation under each equivalent plane or direction. The series takes at each sign the one that lowers the energy most, as if the defect could turn, and does so for the form and the saddle separately, so it gives the easiest copy of this hop, which needn't be enough for long-range travel. The barrier's slopes hold only while a strain splits the lowest form's orientations by less than kT.", "notes": ["This charge needn't be the stable one at a given Fermi level."], "host_crystal": {"space_group": "Ia-3", "a_b_c_Å": {"r²SCAN": [10.609, 10.609, 10.609], "HSE06": [10.587, 10.587, 10.587], "PBEsol": [10.544, 10.544, 10.544]}, "volume_per_atom_Å3": {"r²SCAN": 14.93, "HSE06": 14.83, "PBEsol": 14.65}, "bulk_modulus_GPa": {"r²SCAN": 149, "HSE06": 149, "PBEsol": 149}, "elastic_constants_in_r²SCAN_GPa": {"C11": 223, "C12": 112, "C44": 75}, "band_gap_eV": {"r²SCAN": 4.67, "HSE06": 5.69, "PBEsol": 4.12}, "gap_under_pressure_meV_per_GPa": {"r²SCAN": 27.2, "HSE06": 28.9, "PBEsol": 25.6}}, "lowest_form": {"charge": 1, "net_spin_μB": 0, "structure_in_r²SCAN": {"point_group_within_0.1_Å": "1", "in_words": "One H lies between the sites, with 1 O at 0.99 Å.", "nearest_atoms_Å": ["H 0.00 0.00 0.00", "O 0.62 0.37 -0.67"]}, "Bader_charges_and_volumes_in_r²SCAN": "H +0.57 e and 1.9 Å³; the perfect host's O -1.47 e and 16.2 Å³; the perfect host's Y +2.21 e and 12.9 Å³", "elastic_dipole_eV": {"r²SCAN": [1.4, 4.3, 1.5, 0.9, 0.9, -0.8], "HSE06": [1.4, 4.5, 1.5, 0.8, 0.9, -0.8], "PBEsol": [1.2, 4.5, 1.3, 0.7, 1.0, -0.7]}, "relaxation_volume_Å3": {"r²SCAN": 2.6, "HSE06": 2.7, "PBEsol": 2.5}, "relaxation_volume_with_the_Fermi_level_at_the_conduction_band_Å3": {"r²SCAN": 7.0, "HSE06": 7.3, "PBEsol": 6.6}}, "saddle": {"charge": 1, "net_spin_μB": 0, "structure_in_r²SCAN": {"point_group_within_0.1_Å": "1", "in_words": "One H lies between the sites, with 2 O at 1.22 to 1.24 Å. The host's other largest moves are O by 0.32 Å and Y by 0.31 Å.", "nearest_atoms_Å": ["H 0.00 0.00 0.00", "O -0.15 0.13 -1.20", "O -0.03 -0.32 1.20", "Y -1.79 1.03 0.18"]}, "Bader_charges_and_volumes_in_r²SCAN": "H +0.54 e and 1.3 Å³", "elastic_dipole_eV": {"r²SCAN": [5.9, 4.7, -1.5, 0.5, 0.5, -3.5], "HSE06": [6.0, 4.8, -1.5, 0.6, 0.4, -3.5], "PBEsol": [5.9, 4.7, -1.1, 0.5, 0.5, -3.4]}, "relaxation_volume_Å3": {"r²SCAN": 3.3, "HSE06": 3.3, "PBEsol": 3.4}, "relaxation_volume_with_the_Fermi_level_at_the_conduction_band_Å3": {"r²SCAN": 7.6, "HSE06": 7.9, "PBEsol": 7.5}}, "hop": {"largest_moves_between_its_ends": "H by (-0.1, 0.2, -1.5) Å", "barrier_eV": {"r²SCAN": 0.92, "HSE06": 0.93, "PBEsol": 0.8}, "migration_dipole_eV": {"r²SCAN": [3.5, 2.3, -3.9, 0.5, 0.5, -3.5], "HSE06": [3.5, 2.3, -4.0, 0.6, 0.4, -3.5], "PBEsol": [3.5, 2.4, -3.4, 0.5, 0.5, -3.4]}, "migration_volume_Å3": {"r²SCAN": 0.7, "HSE06": 0.6, "PBEsol": 0.9}, "slopes_of_the_barrier": {"meV_per_%_of_biaxial_strain": {"(0 0 1)": {"r²SCAN": -97, "HSE06": -97, "PBEsol": -94}, "(0 1 0)": {"r²SCAN": 27, "HSE06": 28, "PBEsol": 23}, "(1 0 0)": {"r²SCAN": 51, "HSE06": 51, "PBEsol": 47}}, "meV_per_%_of_strain_under_uniaxial_stress": {"[1 1 0]": {"r²SCAN": 3, "HSE06": 3, "PBEsol": 3}, "[1 -1 0]": {"r²SCAN": -80, "HSE06": -81, "PBEsol": -78}, "[1 0 -1]": {"r²SCAN": 17, "HSE06": 16, "PBEsol": 15}, "[1 0 1]": {"r²SCAN": 5, "HSE06": 6, "PBEsol": 4}, "[0 1 -1]": {"r²SCAN": 27, "HSE06": 28, "PBEsol": 24}, "[0 1 1]": {"r²SCAN": 14, "HSE06": 13, "PBEsol": 13}}}, "classical_rates_with_an_assumed_prefactor_of_1e13_per_s": {"at_400_°C": {"log10_of_hops_per_s": {"r²SCAN": 6.1, "HSE06": 6.0, "PBEsol": 7.0}, "factor_at_1_GPa_of_pressure": {"r²SCAN": 0.93, "HSE06": 0.93, "PBEsol": 0.91}, "range_of_the_methods_in_decades": 1.0}}}, "agreement_of_the_methods": "Each of the defect's volumes and slopes has 3 methods. Of the 12 that aren't close to zero, they agree on every sign, and their range is a median 8% of the largest size.", "series_in_r²SCAN": {"hydrostatic_pressure": {"volume_change_%": [-1.5, 0.0, 1.5], "pressure_GPa": [2.31, 0.0, -2.16], "lowest_form": {"mean_distance_from_H_to_its_1_nearest_O_Å": [0.988, 0.988, 0.987]}, "saddle": {"mean_distance_from_H_to_its_2_nearest_O_Å": [1.223, 1.226, 1.228]}, "barrier_eV": [0.932, 0.922, 0.913]}, "biaxial_strain_on_(0 0 1)_unless_another_is_named": {"strain_%": [-2.0, -1.0, 0.0, 1.0, 2.0], "stress_GPa": [-4.7, -2.29, 0.0, 2.16, 4.2], "volume_change_per_unit_strain": 0.99, "lowest_form": {"plane": ["(0 1 0)", "(0 1 0)", null, "(1 0 0)", "(1 0 0)"], "mean_distance_from_H_to_its_1_nearest_O_Å": [0.996, 0.992, 0.988, 0.989, 0.989]}, "saddle": {"plane": ["(1 0 0)", "(1 0 0)", null, "(0 0 1)", "(0 0 1)"], "mean_distance_from_H_to_its_2_nearest_O_Å": [1.218, 1.222, 1.226, 1.223, 1.22]}, "barrier_eV": [0.897, 0.91, 0.922, 0.846, 0.771]}, "uniaxial_stress_along_[1 1 0]_unless_another_is_named": {"strain_%": [-1.0, 0.0, 1.0], "stress_GPa": [-1.81, 0.0, 1.76], "volume_change_per_unit_strain": 0.4, "lowest_form": {"direction": ["[1 0 -1]", null, "[0 1 1]"], "mean_distance_from_H_to_its_1_nearest_O_Å": [0.99, 0.988, 0.987]}, "saddle": {"direction": ["[0 1 -1]", null, "[1 -1 0]"], "mean_distance_from_H_to_its_2_nearest_O_Å": [1.224, 1.226, 1.224]}, "barrier_eV": [0.922, 0.922, 0.862]}}, "run_times": ["r²SCAN relaxation and search for lower states of the perfect supercell, in the DFT code (160 atoms): 117 s on 16 vCPUs (AMD EPYC).", "r²SCAN relaxation and search for lower states, in the DFT code (161 atoms): 131 s on 16 vCPUs (AMD EPYC).", "r²SCAN relaxations and searches for lower states under strain of the perfect supercell, in the DFT code, 8 runs (160 atoms): 215 to 550 s each on 16 vCPUs (AMD EPYC).", "r²SCAN relaxations and searches for lower states under strain, in the DFT code (161 atoms): 1,194 s on 16 vCPUs (AMD EPYC).", "r²SCAN saddle search and search for lower states, in the DFT code (161 atoms): 434 s on 16 vCPUs (AMD EPYC).", "r²SCAN saddle searches and searches for lower states under strain, in the DFT code (161 atoms): 936 s on 16 vCPUs (AMD EPYC).", "HSE06 relaxation and search for lower states of the perfect supercell, in the DFT code (160 atoms): 39 s on one H200.", "HSE06 relaxation and search for lower states, in the DFT code (161 atoms): 43 s on one H100.", "HSE06 saddle search and search for lower states, in the DFT code (161 atoms): 38 s on one H200.", "PBEsol relaxation and search for lower states of the perfect supercell, in the DFT code (160 atoms): 136 s on 8 vCPUs (AMD EPYC).", "PBEsol relaxation and search for lower states, in the DFT code (161 atoms): 113 s on 8 vCPUs (AMD EPYC).", "PBEsol saddle search and search for lower states, in the DFT code (161 atoms): 216 s on 8 vCPUs (AMD EPYC)."]}